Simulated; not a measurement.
{"formula": "LaSc8", "space_group": "I4/mmm", "property": "altermagnetism and spin splitting", "method": {"name": "r²SCAN", "program": "dft", "known_error": "Its classing of a given order agreed with a second analysis for all 137 antiferromagnets in our tests, so it is as sure as the calculated order and structure."}, "notes": ["The remaining notes are on the crystal's structure and ground state.", "r²SCAN can give a metal moments that are too large, or that the real one lacks, and can choose the wrong order."], "caution": "The crystal's structure or ground state is in some doubt; see the notes after the results.", "values": {"is_altermagnet": false, "largest_spin_moment_within_a_sphere_μB": 0.57, "best_other_order_less_best_altermagnet_meV_per_magnetic_atom": -49}, "structure": {"cell": {"a": 10.536, "c": 4.272}, "sites": [["La", "2a", 0, 0, 0], ["Sc", "8h", 0.3251, 0.3251, 0], ["Sc", "8i", 0.3359, 0, 0]], "relaxed_in": "r²SCAN", "starting_structure": "a calculated one from the Alexandria database"}, "ground_state": {"method": "r²SCAN", "program": "dft", "energy_above_hull_meV_per_atom": 99, "magnetic_order": "antiferromagnetic"}, "notes_on_the_results": {"notes": ["In the calculated order, spins are parallel out to 3.46 Å, and opposed in all of the Sc1–Sc1 pairs at 4.27 Å and in all of the Sc2–Sc2 pairs at 4.27 Å. That leaves out the Sc atoms with smaller moments. An element's sites are numbered as they come in the structure. The real crystal's pattern can be another.", "It isn't an altermagnet, since a translation takes one spin's atoms to the other's, which makes the two spins' bands the same at every k-point. Of the orders that were searched, the best altermagnet lies 49 meV per magnetic atom higher. That compares the best order of each sort on the structure and k-points of the search's rougher runs, and so leaves out what each gains by relaxing.", "The remaining notes are on the crystal's structure and ground state.", "In its magnetic order, a distortion shifts atoms by up to 0.06 Å, which is averaged out in the structure that is given."]}}